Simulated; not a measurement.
{"formula": "GaAl2N3", "space_group": "Cm", "property": "Seebeck coefficient against doping and temperature", "of": {"carriers": "electrons"}, "method": {"name": "Boltzmann equation at a constant relaxation time, on r²SCAN's bands with spin–orbit coupling", "program": "The DFT code and BoltzTraP2 26.3.1"}, "notes": ["BoltzTraP2 interpolated the bands from 244 k-points that symmetry leaves distinct, and misses further points near the edges by about 1 meV.", "Each mass is that of one parabolic band with as many electrons and the same conductivity or Seebeck coefficient.", "The values without an axis are for grains of all orientations side by side. In so low a symmetry the axes are the conductivity's principal ones, which are found anew at each doping and temperature.", "While one sign of carrier conducts, the coefficient depends on how the relaxation time changes with energy, and not on its length. The second set of values has scattering in proportion to the density of states, which in doped crystals missed measurements by more, nearly always falling short, and sometimes had the wrong sign.", "The highest power factor is sought among the dopings of 10¹⁷ to 10²¹ per cm³ that give the coefficient the carriers' own sign, and leave the Fermi level within 0.5 eV of the gap.", "Doping only moves the Fermi level in the static crystal's bands, which is crude at 10²¹ per cm³. Phonon drag and polarons are left out, and whether the crystal can be so doped or so heated isn't calculated.", "The remaining notes are on the crystal's structure and ground state.", "The gap in r²SCAN is typically 20 to 30% too narrow, by our tests."], "caution": "Some of these results are doubtful; see the notes after them.", "structure": {"cell": {"a": 11.475, "b": 3.131, "c": 7.414, "beta": 104.81}, "sites": [["Ga", "2a", 0, 0, 0], ["Ga", "2a", 0.3325, 0, 0.6641], ["Al", "2a", 0.0556, 0, 0.6086], ["Al", "2a", 0.3866, 0, 0.2773], ["Al", "2a", 0.6655, 0, 0.3325], ["Al", "2a", 0.7208, 0, 0.945], ["N", "2a", 0.1281, 0, 0.8691], ["N", "2a", 0.1785, 0, 0.4785], ["N", "2a", 0.4621, 0, 0.5367], ["N", "2a", 0.5144, 0, 0.1574], ["N", "2a", 0.7913, 0, 0.2067], ["N", "2a", 0.8451, 0, 0.8202]], "relaxed_in": "r²SCAN", "starting_structure": "a calculated one from the Materials Project"}, "values": {"net_doping_per_cm3": [1e+18, 1e+19, 1e+20, 1e+21], "seebeck_coefficient_microvolt_per_K": {"300 K": [-328, -148, -40, null], "600 K": [-418, -227, -78, null], "900 K": [-472, -278, -111, null]}, "seebeck_coefficient_with_scattering_by_density_of_states_microvolt_per_K": {"300 K": [-279, -109, -21, null], "600 K": [-368, -180, -45, null], "900 K": [-420, -227, -69, null]}, "seebeck_coefficient_by_axis_microvolt_per_K": {"best conducting": {"300 K": [-328, -148, -40, null], "600 K": [-418, -227, -78, null], "900 K": [-473, -278, -111, null]}, "second": {"300 K": [-328, -148, -40, null], "600 K": [-418, -227, -78, null], "900 K": [-472, -278, -111, null]}, "third": {"300 K": [-328, -147, -40, null], "600 K": [-418, -226, -78, null], "900 K": [-472, -278, -111, null]}}, "conductivity_over_relaxation_time_1e18_per_ohm_m_s": {"300 K": [0.1, 0.98, 8.8, null], "600 K": [0.096, 0.95, 8.6, null], "900 K": [0.092, 0.91, 8.4, null]}, "conductivity_over_relaxation_time_by_axis_1e18_per_ohm_m_s": {"best conducting": {"300 K": [0.1, 1.0, 9.0, null], "600 K": [0.098, 0.97, 8.9, null], "900 K": [0.095, 0.94, 8.7, null]}, "second": {"300 K": [0.1, 0.99, 8.9, null], "600 K": [0.097, 0.96, 8.7, null], "900 K": [0.093, 0.92, 8.5, null]}, "third": {"300 K": [0.097, 0.95, 8.5, null], "600 K": [0.093, 0.92, 8.3, null], "900 K": [0.089, 0.88, 8.1, null]}}, "fermi_level_above_the_conduction_band_bottom_eV": {"300 K": [-0.03, 0.05, 0.26, null], "600 K": [-0.12, 0.01, 0.25, null], "900 K": [-0.23, -0.04, 0.24, null]}, "conductivity_mass_in_electron_masses": {"300 K": [0.28, 0.29, 0.32, null], "600 K": [0.29, 0.3, 0.33, null], "900 K": [0.31, 0.31, 0.33, null]}, "seebeck_mass_in_electron_masses": {"300 K": [0.27, 0.28, 0.29, null], "600 K": [0.28, 0.28, 0.29, null], "900 K": [0.28, 0.28, 0.29, null]}, "highest_power_factor_over_relaxation_time_1e10_W_per_m_K2_s": {"300 K": 2.2, "600 K": 5.9, "900 K": 11}, "doping_at_that_power_factor_per_cm3": {"300 K": 1e+19, "600 K": 4e+19, "900 K": 7e+19}, "seebeck_coefficient_at_that_power_factor_microvolt_per_K": {"300 K": -130, "600 K": -135, "900 K": -134}, "gap_of_these_bands_eV": 3.88}, "ground_state": {"method": "r²SCAN", "program": "dft", "energy_above_hull_meV_per_atom": 6, "magnetic_order": "none"}, "notes_on_the_results": {"notes": ["The bands have a gap of 3.88 eV, against a gap of 3.88 eV without spin–orbit coupling.", "Within 0.3 eV of their bottom, the conduction bands have minima at Γ (one valley).", "A null Seebeck coefficient at one doping is where the Fermi level would lie over 0.5 eV beyond the gap, which wasn't calculated."], "on_the_method": {"known_error": "In our only tests with gaps over 1 eV in r²SCAN, on three oxides and TiCoSb, whose gaps reach 2.2 eV, it fell short of all 14 measured coefficients, typically by a third."}}, "run_times": {"this_property": ["r²SCAN+SOC single point with band energies, 3 runs (12 atoms, 81 k-points): from 10 s (bands at 33 k-points) to 19 s (bands at 131 k-points) on 16 vCPUs (AMD EPYC), summing to 46 s.", "BoltzTraP2, band interpolation and Boltzmann transport (12 atoms, 18 bands, 244 irreducible k-points): 11 s on 4 vCPUs (AMD EPYC).", "BoltzTraP2, band interpolation and search for valleys (12 atoms, 18 bands, 244 irreducible k-points): 5 s on 4 vCPUs (AMD EPYC).", "Together these used 13 vCPU-minutes."]}}